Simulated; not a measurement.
{"material": "amorphous Si₂₀Ge₇Se₇₃", "family": "selector and phase-change alloys", "design": {"base": "Se", "second": "Ge", "second_percent": 7, "third": "Si", "third_percent": 20, "fourth": null, "fourth_percent": 0}, "nominal_atomic_percent": {"Ge": 7.0, "Se": 73.0, "Si": 20.0}, "method": "One cell of this glass, which learned potentials quenched from the melt and DFT then relaxed. One cell's values scatter about the glass's. The melts were cooled under a load, which was chosen to bring six trial glasses near their measured densities. So fast a quench leaves more disorder than a real glass has, and the composition may really crystallise or unmix. VASP then calculated the cells in r²SCAN+rVV10 at one k-point, without spin. A cell counts as relaxed if no force is over 0.15 eV/Å. A learned potential proposes how the ions follow a strain or a field, and directions in which it slides are pinned. That can leave one cell's modulus a fifth too high. The moduli are Voigt's averages, an upper bound. Neighbours are counted within 0.4 Å of the sum of their covalent radii but not across four-membered rings, and their means are over the atoms. The mean bond length averages each kind of bond's median. The formation energy is from the elements' crystals and molecules, whose runs had their own cutoff and k-meshes, with no correction. The electrons' responses are plain r²SCAN's. The spectrum is of independent electrons on a finer mesh, with the empty bands raised by HSE06's shift. Tauc's line is fitted where α is 100,000 to 400,000 per cm. The index is at 1550 nm, from that spectrum alone. The index leaves out the defects' absorption, below the Tauc gap or under 0.25 eV in r²SCAN. A nearly gapless cell's index can be a fifth from the others'.", "check_against_measurements": {"summary": "Against measurements on chalcogenide films and glasses, this method's mean error, and its root-mean-square error in a change, were: density 3% low and 4% (32 cases, and 1 with no value); Young's modulus 14% low and 20% (32 cases); index 7% high and 11% (18 cases); dielectric constant κ 4% high and 24% (8 cases, and 2 with no value); Tauc gap 22% low and 29% (27 cases). Over amorphous materials of all sorts, they were 1% high and 2% for 50 bond lengths, and 1% high and 13% for 53 coordination numbers. Between like materials the Tauc gap did no better than predicting no change. There were too few cases to judge dielectric constant κ. No formation energy or thermal conductivity was compared.", "properties": {"density": {"bar": "met", "least_change_taken_as_resolved": "10%"}, "Young's modulus": {"bar": "missed, with an error in a change of 20%, against a bar of 13% and 44% for predicting no change", "least_change_taken_as_resolved": "22%"}, "refractive index": {"bar": "missed, with an error in a change of 11%, against a bar of 3.5% and 22% for predicting no change", "least_change_taken_as_resolved": "13%"}, "mean bond length": {"bar": "missed, with an error in a change of 2.7% among films, against a bar of 2% and 22% for predicting no change", "least_change_taken_as_resolved": "4%"}, "mean coordination number": {"bar": "missed, with an error in a change of 13% (15% among films), against a bar of 10% and 69% for predicting no change", "least_change_taken_as_resolved": "17%"}}, "failed": {"Tauc gap, between like materials": "an error in a change of 29%, against a bar of 9% and 24% for predicting no change"}}, "atoms_in_the_cell": {"Ge": 7, "Se": 73, "Si": 20}, "density_g_per_cm3": 3.665, "youngs_modulus_gpa": 13.607, "mean_coordination": 2.54, "mean_bond_length_angstrom": 2.316, "formation_energy_ev_per_atom": -0.292, "static_dielectric_constant": 6.142, "refractive_index": 2.219, "tauc_gap_ev": 1.937, "bulk_modulus_gpa": 10.889, "shear_modulus_gpa": 5.267, "electronic_dielectric_constant": 4.948, "hse06_gap_between_levels_at_gamma_ev": 2.123, "failures": [], "structure_from_the_learned_potential": {"cubic_cell_side_angstrom": 14.547, "positions_angstrom": {"Ge": [[7.149, 2.452, 8.071], [12.948, 0.19, 9.265], [10.758, 5.321, 1.836], [5.823, 5.595, 7.31], [4.083, 3.346, 9.669], [9.39, 5.819, 13.386], [9.718, 11.578, 5.709]], "Se": [[8.486, 1.567, 14.104], [10.427, 7.677, 10.223], [12.724, 7.212, 10.41], [10.54, 4.204, 12.076], [11.903, 7.245, 6.698], [9.829, 13.926, 2.29], [14.247, 9.022, 13.964], [13.25, 2.0, 10.76], [7.809, 0.389, 7.083], [4.786, 2.186, 7.724], [14.479, 5.148, 12.475], [9.397, 13.989, 14.495], [8.632, 4.997, 0.909], [11.31, 7.578, 1.492], [3.482, 6.936, 4.84], [6.34, 7.91, 7.213], [1.742, 7.512, 10.002], [5.132, 7.134, 3.075], [2.688, 7.358, 0.941], [3.408, 5.461, 12.436], [4.613, 9.829, 14.074], [5.282, 5.411, 9.637], [12.007, 11.684, 12.862], [2.2, 13.947, 2.569], [7.577, 11.172, 12.74], [0.722, 12.743, 13.612], [10.775, 4.743, 4.108], [9.536, 10.574, 1.492], [12.439, 3.781, 1.082], [0.215, 11.906, 5.016], [1.874, 2.243, 13.828], [10.952, 7.605, 13.692], [4.829, 0.126, 14.343], [12.363, 0.707, 12.524], [4.0, 4.93, 5.849], [7.032, 6.257, 4.056], [1.689, 1.511, 3.509], [13.2, 10.203, 8.086], [2.589, 10.648, 8.202], [7.069, 1.67, 2.759], [12.925, 11.745, 1.851], [7.503, 6.043, 12.004], [14.09, 0.461, 7.214], [12.734, 1.476, 3.99], [0.01, 4.631, 4.161], [2.934, 13.957, 6.365], [3.646, 2.692, 3.068], [5.84, 11.908, 7.855], [4.594, 1.608, 11.199], [7.967, 7.85, 5.497], [14.381, 8.532, 3.277], [5.37, 9.131, 10.406], [8.118, 2.554, 10.237], [11.261, 10.131, 4.64], [6.276, 12.362, 1.611], [10.688, 13.945, 9.297], [10.886, 2.493, 7.189], [7.627, 11.777, 4.662], [4.199, 12.326, 11.254], [3.863, 11.078, 4.629], [1.972, 10.801, 1.717], [1.77, 5.217, 1.33], [14.361, 13.065, 10.149], [1.738, 3.721, 9.468], [13.891, 4.156, 6.382], [0.835, 7.056, 7.871], [7.787, 4.304, 6.758], [10.906, 13.636, 5.6], [5.525, 3.558, 14.386], [9.492, 5.952, 8.864], [9.515, 10.338, 7.714], [5.209, 1.245, 4.127], [7.782, 8.99, 1.322]], "Si": [[13.532, 13.28, 12.238], [4.462, 10.979, 9.432], [13.703, 11.233, 14.314], [11.459, 9.476, 6.814], [2.297, 12.76, 4.538], [0.08, 10.804, 3.044], [5.454, 10.635, 12.11], [0.956, 8.779, 1.305], [3.862, 11.89, 6.752], [8.818, 4.696, 10.661], [8.337, 12.209, 2.551], [6.643, 10.597, 0.199], [12.891, 2.084, 6.185], [1.644, 5.432, 10.968], [4.113, 2.076, 13.369], [12.648, 3.661, 3.336], [10.074, 0.348, 7.326], [6.42, 1.567, 0.557], [1.741, 4.508, 13.697], [13.332, 7.94, 8.329]]}}, "structure_relaxed_by_dft": {"cubic_cell_side_angstrom": 14.576, "positions_angstrom": {"Ge": [[7.15, 2.48, 8.095], [12.948, 0.171, 9.265], [10.809, 5.398, 1.861], [5.831, 5.596, 7.314], [4.092, 3.39, 9.693], [9.415, 5.872, 13.411], [9.704, 11.579, 5.749]], "Se": [[8.634, 1.65, 14.334], [10.499, 7.674, 10.209], [12.784, 7.165, 10.414], [10.54, 4.237, 12.091], [11.96, 7.252, 6.691], [9.789, 13.894, 2.408], [14.363, 8.988, 13.935], [13.264, 1.946, 10.808], [7.809, 0.429, 7.071], [4.78, 2.201, 7.75], [14.529, 5.13, 12.524], [9.353, 14.01, 0.071], [8.691, 5.023, 0.91], [11.267, 7.675, 1.492], [3.538, 6.894, 4.744], [6.349, 7.912, 7.218], [1.737, 7.534, 10.039], [5.243, 7.175, 3.023], [2.783, 7.363, 0.931], [3.429, 5.474, 12.465], [4.546, 9.89, 14.083], [5.304, 5.446, 9.654], [12.015, 11.609, 12.839], [2.197, 13.939, 2.542], [7.451, 11.434, 12.834], [0.682, 12.721, 13.625], [10.844, 4.816, 4.143], [9.456, 10.622, 1.521], [12.554, 3.919, 1.106], [0.185, 11.885, 4.975], [1.942, 2.254, 13.913], [11.065, 7.586, 13.721], [4.978, 0.177, 14.359], [12.311, 0.6, 12.491], [4.075, 4.917, 5.784], [7.105, 6.285, 4.045], [1.686, 1.463, 3.516], [13.21, 10.194, 8.149], [2.637, 10.551, 8.165], [7.093, 1.748, 2.831], [12.895, 11.637, 1.8], [7.519, 6.109, 12.02], [14.084, 0.43, 7.196], [12.743, 1.518, 3.969], [0.068, 4.617, 4.254], [2.886, 13.926, 6.345], [3.643, 2.666, 3.125], [5.808, 12.004, 7.861], [4.611, 1.672, 11.242], [8.019, 7.849, 5.546], [14.487, 8.477, 3.235], [5.526, 9.224, 10.419], [8.116, 2.6, 10.256], [11.267, 10.149, 4.658], [6.177, 12.389, 1.732], [10.664, 13.999, 9.306], [10.892, 2.497, 7.168], [7.582, 11.729, 4.759], [4.058, 12.312, 11.23], [3.852, 11.047, 4.606], [1.953, 10.844, 1.684], [1.85, 5.241, 1.352], [14.369, 13.059, 10.137], [1.749, 3.778, 9.453], [13.844, 4.158, 6.433], [0.889, 7.086, 7.885], [7.807, 4.32, 6.77], [10.878, 13.651, 5.603], [5.558, 3.63, 14.454], [9.521, 5.968, 8.85], [9.548, 10.308, 7.746], [5.234, 1.256, 4.189], [7.736, 9.028, 1.192]], "Si": [[13.53, 13.228, 12.226], [4.474, 10.987, 9.42], [13.715, 11.17, 14.297], [11.499, 9.476, 6.828], [2.28, 12.734, 4.501], [0.055, 10.766, 3.009], [5.404, 10.72, 12.134], [1.032, 8.779, 1.266], [3.847, 11.869, 6.725], [8.823, 4.746, 10.673], [8.253, 12.207, 2.643], [6.555, 10.701, 0.226], [12.895, 2.07, 6.176], [1.657, 5.449, 10.999], [4.187, 2.122, 13.43], [12.716, 3.731, 3.367], [10.069, 0.356, 7.323], [6.5, 1.66, 0.62], [1.779, 4.518, 13.749], [13.393, 7.927, 8.335]]}}, "run_times": ["melt and quench on a learned NEP in LAMMPS, and an anneal on PET-MAD-S 1.6, 6 runs (100 atoms): 840 to 1,318 s each on 4 vCPUs (AMD EPYC).", "r²SCAN+rVV10 relaxation in VASP, 6 runs (100 atoms): 326 to 2,002 s each on 16 vCPUs (AMD EPYC, Intel Xeon).", "r²SCAN response to a field in VASP, 4 runs (100 atoms): 1,154 to 2,774 s each on 16 vCPUs (AMD EPYC, Intel Xeon).", "r²SCAN+rVV10 force constants in VASP, 4 runs (100 atoms): 660 to 699 s each on 16 vCPUs (AMD EPYC).", "r²SCAN+rVV10 elastic constants in VASP, 6 runs (100 atoms): 725 to 2,162 s each on 16 vCPUs (AMD EPYC, Intel Xeon).", "HSE06 levels in VASP, 4 runs (100 atoms): 122 to 228 s each on 16 vCPUs (AMD EPYC).", "r²SCAN optical spectrum in VASP, 4 runs (100 atoms): 433 to 1,096 s each on 16 vCPUs (AMD EPYC, Intel Xeon)."]}